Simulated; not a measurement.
{"material": "amorphous HfO₂", "defect": "Al in place of Hf", "method": "These results are calculated by density functional theory, in the hybrid HSE06 unless a key names another functional. The film is modelled by 6 periodic cells, with no surface, which were chosen from 12 for a low energy and a wide gap. First the learned potential PET-MAD-S 1.6 quenched them from the melt at about 70 K/ps, with springs to keep hot anions from pairing. r²SCAN then aged each by keeping whichever of over 100 local disturbances lowered it, and r²SCAN+rVV10 relaxed it to zero stress. Plain r²SCAN then relaxed its atoms once more. Each site is a random Hf atom of a cell. The film only relaxes about the defect, and isn't melted or annealed with it, so an impurity that was there during growth may be bonded otherwise. Our plane-wave PAW DFT code relaxed each charge at fixed volume and spin, first in r²SCAN (500 eV) from distorted starts and from the neighbouring charges' structures, and then in HSE06 (450 eV) from the best of those, at Γ. Spin–orbit coupling and zero-point motion are left out. Charged cells have Kumagai and Oba's correction, and vertical levels that of Gake et al., both in our own code, with the film's dielectric constants from perturbation theory in r²SCAN, at Γ in one to three of its cells.", "known_error": "In our tests, mostly on vacancies, H and main-group guests in oxides and nitrides, a site's thermodynamic level in HSE06 moved by 0.05 eV in VASP at the same structures (root mean square), by 0.2 in a cell four times as large, and by 0.2 with 60% more starts, which moved a mean of six sites by 0.1. Most hardly moved, and a few by 1 eV or more. Those starts moved HSE06's vertical levels by 0.4 eV, and formation energies in both HSE06 and r²SCAN by 0.2, apart from two sites in Si₃N₄. Where we compared them, HSE06's gaps of such cells lay from about 1.5 eV under measured ones (SiO₂ and AlN) to about 1 over (Nb₂O₅), so whether a level near an edge is in a real film's gap isn't settled.", "check_against_measurements": "In HSE06, eleven vertical levels in amorphous oxides were 0.9 eV from measured absorption, photoemission and detrapping energies (root mean square), which misses our bar of 0.6, though an absorption also has the attraction that these leave out. The error in a change was 1.2 eV, against 2.1 for predicting none. HSE06's thermodynamic levels in two silicate glasses failed against redox potentials in melts: under 80% of pairs were in order, and changes were worse than predicting none. A melt compensates each charge and these cells don't, and the errors follow the defect's charge, by about 1 eV for each unit.", "definitions": "A level is the Fermi level at which two relaxed charges are equal in energy, whatever barrier lies between them. A vertical level keeps the atoms of its first charge, and has no attraction between electron and hole. Each method's edges are its own highest filled and lowest empty levels of the same cell with nothing added. They can be tail states, and they and the film's own traps can lie on the miscoordinated atoms that a fast quench leaves. U is the level at which a charge gains an electron less that at which it loses one. It is given only at sites where every carrier is on or beside the defect, and the spin on the Al changes in both steps with no bond between anions made or broken, so its mean needn't be the difference of the mean levels. A carrier counts as spread if under about half of it lies in a sphere of 15 atoms' volume. So small a cell can't hold a shallow, hydrogen-like state. A state with no unpaired electron is spin-restricted. Each method has its own state of each charge, which is the lowest that it found, except that one with a spread carrier has to be 0.7 eV lower to count, and one with a carrier trapped elsewhere 0.5 eV. Charges that weren't tried can be lower, as the film itself can trap further carriers. A bond is any contact within 0.45 Å of the covalent radii's sum that no third atom bridges at over 80°. Formation energies have the Fermi level at the method's own valence edge, and exchange atoms with fcc Al and hcp Hf. They leave out what the glass itself gained, where undoing the defect shows a gain. If the Al held all the change, its formal valence would be the charge plus 4. An atom's spin or share is that in its Voronoi cell.", "charges_tried": ["0", "−1"], "site": "6 of 6", "place_angstrom": [-0.33, 9.79, 8.67], "bonds_of_the_Hf_that_was_there_in_r2scan": "O at 1.96, O at 2.05, O at 2.08, O at 2.15, O at 2.26, O at 2.36, O at 2.39 Å", "the_host_cells_atoms_by_number_of_bonds_in_r2scan": {"Hf": {"5": 1, "6": 12, "7": 19, "8": 4}, "O": {"2": 3, "3": 42, "4": 25, "5": 2}}, "structure_before_relaxing_made_from_the_r2scan_host": {"lattice_angstrom": [[11.318, 0.218, -0.187], [0.216, 10.967, -0.018], [-0.187, -0.018, 10.689]], "positions_angstrom": {"Hf1": [10.1, 7.27, 6.88], "Hf2": [10.08, 7.34, -0.16], "Hf3": [4.22, 4.71, 1.27], "Hf4": [3.18, 8.56, 7.41], "Hf5": [4.3, 5.72, 5.97], "Hf6": [0.74, 1.91, 9.26], "Hf7": [3.31, 7.65, 10.53], "Hf8": [9.92, 6.94, 3.65], "Hf9": [4.31, 1.42, 3.61], "Hf10": [8.03, 4.73, 6.18], "Hf11": [7.99, 10.23, 10.1], "Hf12": [1.18, 5.61, 9.34], "Hf13": [7.8, 1.91, 4.42], "Hf14": [5.63, 3.45, 8.88], "Hf15": [8.94, 9.8, 5.06], "Hf16": [10.22, 3.78, 3.94], "Hf17": [8.78, 4.35, 9.51], "Hf18": [6.71, 10.39, 2.45], "Hf19": [6.57, 7.14, 8.35], "Hf20": [2.04, 3.28, 3.38], "Hf21": [1.45, 6.5, 2.17], "Hf22": [1.15, 5.49, 5.66], "Hf23": [7.9, 4.55, 2.11], "Hf24": [3.75, 8.6, 3.21], "Hf25": [6.62, 7.55, 4.53], "Hf26": [10.22, 2.08, 1.03], "Hf27": [1.9, 0.21, 1.03], "Hf28": [3.78, 1.9, 6.77], "Hf29": [4.54, -0.04, 9.56], "Hf30": [0.54, 1.5, 5.99], "Hf31": [6.94, 7.34, 1.05], "Hf32": [6.18, 10.42, 6.59], "Hf33": [1.08, 9.06, 5.13], "Hf34": [10.05, 9.96, 1.89], "Hf35": [8.76, 1.84, 7.6], "O36": [9.69, 5.17, 2.56], "O37": [3.11, 9.21, 5.15], "O38": [9.78, 5.43, 5.28], "O39": [1.72, 8.12, 3.36], "O40": [7.88, 0.41, 6.14], "O41": [3.01, 9.28, 1.21], "O42": [3.91, 9.16, 9.28], "O43": [-0.02, 0.03, 1.91], "O44": [1.46, 3.71, 9.03], "O45": [4.67, 6.93, 7.61], "O46": [5.22, 1.12, 5.49], "O47": [6.82, 5.11, 8.75], "O48": [8.09, 9.11, 1.48], "O49": [5.84, 8.35, 2.53], "O50": [0.67, 3.43, 5.29], "O51": [7.43, 2.56, 8.99], "O52": [6.85, 9.63, 4.55], "O53": [2.89, 4.73, 4.82], "O54": [10.83, 1.2, 7.48], "O55": [6.56, 8.44, 6.69], "O56": [8.64, 3.49, 0.59], "O57": [6.64, 10.46, 8.54], "O58": [4.18, 3.32, 2.84], "O59": [8.41, 6.46, 7.53], "O60": [6.31, 1.42, 3.07], "O61": [10.65, 7.96, 8.67], "O62": [4.65, 7.15, 4.48], "O63": [10.56, 7.67, 1.81], "O64": [8.84, 0.55, 0.82], "O65": [4.28, 10.51, 7.26], "O66": [7.81, 4.04, 4.18], "O67": [8.43, 6.07, 0.42], "O68": [6.09, 5.48, 1.71], "O69": [6.28, 10.68, 0.41], "O70": [13.85, 1.58, 2.38], "O71": [8.97, 2.56, 2.78], "O72": [8.68, 7.77, 5.19], "O73": [9.27, 3.87, 7.57], "O74": [4.69, 10.48, 3.01], "O75": [0.48, 5.53, 3.71], "O76": [0.31, 5.68, 7.47], "O77": [3.1, 5.57, 10.33], "O78": [8.67, 10.98, 3.39], "O79": [-0.68, 5.29, -0.74], "O80": [1.95, 1.55, 7.47], "O81": [4.43, 3.86, 7.11], "O82": [10.03, 2.55, 9.59], "O83": [2.17, 4.61, 1.87], "O84": [4.95, 3.51, 10.67], "O85": [4.87, 1.65, 8.45], "O86": [10.4, 9.15, 3.78], "O87": [9.76, 2.22, 5.3], "O88": [2.78, 1.97, 4.98], "O89": [3.51, 6.84, 1.9], "O90": [2.57, 6.8, 6.28], "O91": [0.65, 10.94, 4.84], "O92": [10.21, 9.42, -0.15], "O93": [1.0, 6.91, 0.3], "O94": [5.38, 7.29, 10.3], "O95": [8.98, 0.03, 8.69], "O96": [7.32, 2.83, 6.29], "O97": [11.37, 7.46, 5.24], "O98": [12.01, 2.19, 11.05], "O99": [2.2, 7.41, 8.86], "O100": [10.13, 9.39, 6.61], "O101": [0.15, 2.76, 2.81], "O102": [7.8, 8.15, 9.74], "O103": [3.03, 0.9, 10.38], "O104": [7.86, 6.76, 3.06], "O105": [1.33, 9.34, 7.2], "O106": [0.72, -0.22, 9.83], "O107": [6.39, 5.84, 5.77], "Al108": [-0.33, 9.79, 8.67]}}, "gap_in_hse06_ev": 5.61, "gap_in_r2scan_ev": 4.49, "levels": [{"charges": "0/−1", "above_valence_edge_in_hse06_ev": 1.32, "below_conduction_edge_in_hse06_ev": 4.29, "above_valence_edge_in_r2scan_ev": 0.61, "notes_on_hse06": ["Here the spin changes on the atoms beside the Al, and hardly on the Al itself."]}], "vertical_levels": [{"from_charge": "0", "to_charge": "−1", "above_valence_edge_in_hse06_ev": 2.85, "below_conduction_edge_in_hse06_ev": 2.76}, {"from_charge": "−1", "to_charge": "0", "above_valence_edge_in_hse06_ev": 0.03, "below_conduction_edge_in_hse06_ev": 5.58}], "states_in_hse06": [{"charge": "0", "unpaired_electrons": 1, "carriers": "on or beside the defect", "lowest_of_the_charges_tried_at_fermi_levels": "below 1.32 eV", "formation_energy_in_r2scan_ev": 4.63, "bonds_of_the_added_Al": "O at 1.84, O at 1.89, O at 1.90, O at 1.92, O at 1.99, O at 2.24 Å", "atoms_with_most_spin": [{"atom": "O106", "spin": 0.87, "from_the_added_atom_angstrom": 1.9, "bonds": "Al at 1.89, Hf at 2.41, Hf at 2.44 Å"}], "other_minima": [{"uncorrected_energy_over_this_in_hse06_ev": 0.08, "unpaired_electrons": 1}, {"uncorrected_energy_over_this_in_hse06_ev": 0.47, "unpaired_electrons": 1}], "unpaired_electrons_tried_in_either_method": [1], "starts": {"HSE06": 4, "r²SCAN": 12}, "largest_force_ev_per_angstrom": 0.03, "relaxed_positions_of_atoms_that_moved_over_0.15_angstrom": {"Hf2": [10.29, 7.38, -0.1], "Hf5": [4.35, 5.79, 6.1], "Hf6": [0.84, 1.82, 9.15], "Hf14": [5.69, 3.38, 9.01], "Hf17": [8.87, 4.41, 9.37], "Hf22": [1.15, 5.38, 5.81], "Hf28": [3.66, 2.44, 6.63], "Hf29": [4.43, -0.01, 9.41], "Hf30": [0.58, 1.4, 5.88], "Hf34": [9.93, 10.06, 1.94], "O42": [3.75, 9.18, 9.38], "O46": [5.01, 1.28, 5.6], "O47": [6.85, 5.09, 8.91], "O48": [7.97, 9.19, 1.53], "O53": [2.97, 4.33, 5.48], "O55": [6.68, 8.54, 6.77], "O56": [8.74, 3.65, 0.5], "O57": [6.62, 10.75, 8.51], "O58": [4.11, 3.42, 3.02], "O59": [8.5, 6.37, 7.64], "O61": [10.58, 8.22, 8.67], "O63": [10.76, 7.48, 1.9], "O65": [4.33, 10.28, 7.34], "O67": [8.55, 6.28, 0.47], "O69": [6.13, 10.74, 0.37], "O70": [13.92, 1.66, 2.2], "O75": [0.8, 5.31, 3.79], "O81": [4.69, 4.12, 7.33], "O84": [4.96, 3.38, 10.81], "O85": [4.59, 1.78, 8.36], "O88": [2.6, 1.85, 4.87], "O91": [0.61, 10.82, 4.73], "O92": [9.98, 9.33, 0.09], "O95": [9.11, -0.11, 8.63], "O98": [11.94, 2.09, 10.94], "O99": [2.25, 7.27, 8.84], "O102": [7.54, 8.29, 9.7], "O103": [2.62, 0.74, 10.03], "O106": [0.42, -0.48, 9.74], "Al108": [-0.37, 9.79, 8.28]}}, {"charge": "−1", "unpaired_electrons": 0, "lowest_of_the_charges_tried_at_fermi_levels": "above 1.32 eV", "formation_energy_in_r2scan_ev": 5.24, "correction_included_in_hse06_ev": 0.34, "bonds_of_the_added_Al": "O at 1.81, O at 1.92, O at 1.93, O at 1.94, O at 2.08, O at 2.27 Å", "other_minima": [{"uncorrected_energy_over_this_in_hse06_ev": 0.09, "unpaired_electrons": 0}], "unpaired_electrons_tried_in_either_method": [0], "starts": {"HSE06": 2, "r²SCAN": 8}, "largest_force_ev_per_angstrom": 0.011, "relaxed_positions_of_atoms_that_moved_over_0.15_angstrom": {"Hf1": [10.16, 7.39, 6.99], "Hf2": [10.31, 7.38, -0.1], "Hf5": [4.35, 5.81, 6.1], "Hf6": [0.81, 1.75, 9.15], "Hf12": [1.27, 5.49, 9.37], "Hf17": [8.87, 4.42, 9.38], "Hf20": [1.93, 3.13, 3.23], "Hf26": [10.17, 2.1, 0.88], "Hf27": [1.74, 0.1, 0.88], "Hf28": [3.66, 2.46, 6.62], "Hf29": [4.44, 0.01, 9.42], "Hf34": [9.92, 10.04, 1.95], "O42": [3.72, 9.2, 9.4], "O44": [1.51, 3.63, 8.9], "O45": [4.71, 7.08, 7.61], "O46": [5.0, 1.27, 5.58], "O53": [2.97, 4.35, 5.52], "O55": [6.7, 8.56, 6.77], "O56": [8.73, 3.64, 0.5], "O57": [6.63, 10.78, 8.5], "O59": [8.53, 6.41, 7.65], "O61": [10.64, 8.24, 8.71], "O63": [10.75, 7.55, 1.89], "O65": [4.34, 10.27, 7.35], "O67": [8.54, 6.27, 0.43], "O70": [13.84, 1.55, 2.2], "O71": [8.88, 2.64, 2.68], "O75": [0.64, 5.46, 3.79], "O80": [2.0, 1.61, 7.33], "O81": [4.7, 4.14, 7.32], "O84": [4.99, 3.42, 10.8], "O85": [4.62, 1.79, 8.32], "O88": [2.62, 1.86, 4.85], "O92": [9.94, 9.33, 0.07], "O95": [9.09, -0.07, 8.64], "O99": [2.27, 7.24, 8.83], "O101": [0.06, 2.74, 2.68], "O102": [7.5, 8.31, 9.7], "O103": [2.78, 0.87, 10.13], "O106": [0.5, -0.34, 9.71], "O107": [6.47, 5.96, 5.9], "Al108": [-0.32, 9.86, 8.41]}}]}